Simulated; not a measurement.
{"formula": "Ir2Zn3", "space_group": "C2/m", "property": "Mössbauer parameters", "of": {"nucleus": "193Ir"}, "method": {"name": "r²SCAN", "program": "dft", "known_error": "These runs use's own PAW data, which differ from the ground state's."}, "notes": ["Spin–orbit coupling is left out, which can move the gradients at and beside Ir. In our tests it moved some heavy elements' by next to nothing, and Bi's in Bi₂Se₃ by over half."], "structure": {"cell": {"a": 8.61, "b": 2.796, "c": 6.68, "beta": 120.21}, "sites": [["Ir", "4i", 0.2071, 0, 0.8078], ["Zn", "2a", 0, 0, 0], ["Zn", "4i", 0.3975, 0, 0.5843]], "relaxed_in": "r²SCAN", "starting_structure": "a calculated one from the Alexandria database"}, "values": {"sites": {"Ir": {"isomer_shift_mm_per_s": -0.33, "quadrupole_splitting_mm_per_s": -1.86, "Vzz_1e21_V_per_m2": -11.5, "asymmetry": 0.57, "Vzz_axis": "along b (towards a neighbouring Ir)"}}}, "ground_state": {"method": "r²SCAN", "program": "dft", "energy_above_hull_meV_per_atom": 92, "magnetic_order": "none"}, "notes_on_the_results": {"notes": ["The parameters are for atoms at rest. Velocities are for the γ ray of 73 keV. The splitting has the sign of eQVzz, for the ground level's tabulated quadrupole moment Q of +751 mb (Stone, IAEA, INDC(NDS)-0833, 2021).", "By Löwdin's projections in the DFT code, Ir's d orbitals hold 8.39 electrons, and dxy + dx²−y² − (dxz + dyz)/2 − dz² is +0.20, with z along the axis of Vzz. These counts move charge from anions to cations, so they compare only between sites with like neighbours, and to about 0.03 electron. A positive imbalance makes Vzz more positive, but uneven p orbitals, which aren't counted, often outweigh it.", "The isomer shift is against Ir metal, from the density at the nucleus by a straight line that is fitted to the measured shifts of 7 sites. So few sites make the known error itself unsure, and five of them are complex ions, which we calculated in salts of our own choice."]}, "run_times": {"this_property": ["r²SCAN single point with electric field gradients (5 atoms, 6,468 k-points): 76 s on 4 vCPUs (Intel Xeon).", "r²SCAN single point with electric field gradients on a coarser k-mesh as a check (5 atoms, 2,904 k-points): 67 s on 4 vCPUs (Intel Xeon).", "r²SCAN single point (5 atoms, 1,344 k-points): 32 s on 4 vCPUs (AMD EPYC).", "Together these used 12 vCPU-minutes."]}}